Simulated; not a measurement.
{"formula": "K2Cu2ThS4", "space_group": "C2/m", "property": "elastic stiffness", "method": {"name": "r²SCAN, from the stresses under strains of about 1% with the atoms relaxed, at 0 K", "program": "dft", "known_error": "In our tests of r²SCAN on semiconductors and insulators without moments, the bulk modulus was typically 6% from the measured one (167 crystals), and the shear modulus 4%, mostly too high (57)."}, "notes": ["The constants are the independent ones, in Voigt's notation, with x along a and y in the plane of a and b.", "The first three moduli are a polycrystal's, as Hill's means of Reuss's and Voigt's bounds, and they give the sound speeds and the Debye temperature. The hydrostatic bulk modulus is a single crystal's, in the limit of zero pressure. The minimum conductivity is Cahill's estimate of what vibrations alone would carry in the same solid fully disordered, at high temperature, and isn't the crystal's.", "An elastically stable crystal can still have unstable vibrations.", "The values leave out spin–orbit coupling.", "The remaining notes are on the crystal's structure and ground state.", "r²SCAN puts Cu's and Ag's filled d levels too high, so such a compound's gap is typically 0.6 to 1.1 eV too narrow, and can close."], "structure": {"cell": {"a": 14.533, "b": 4.013, "c": 7.617, "beta": 110.18}, "sites": [["K", "4i", 0.1378, 0, 0.566], ["Cu", "4i", 0.3185, 0, 0.012], ["Th", "2a", 0, 0, 0], ["S", "4i", 0.2028, 0, 0.1728], ["S", "4i", 0.4767, 0, 0.2376]], "relaxed_in": "r²SCAN", "starting_structure": "a measured one from the Crystallography Open Database"}, "values": {"bulk_modulus_GPa": 41.4, "shear_modulus_GPa": 20.9, "young_modulus_GPa": 53.6, "poisson_ratio": 0.28, "elastically_stable": true, "elastic_constants_GPa": {"C11": 103, "C12": 15.7, "C13": 21.6, "C22": 99.1, "C23": 20.3, "C33": 63.9, "C44": 9.4, "C55": 15.7, "C66": 23.6, "C15": 2.8, "C25": -0.7, "C35": 3.7, "C46": 0.3}, "density_g_per_cm3": 4.51, "hydrostatic_bulk_modulus_GPa": 40.6, "bulk_modulus_bounds_GPa": [40.6, 42.3], "shear_modulus_bounds_GPa": [18.1, 23.6], "universal_anisotropy_index": 1.5, "bulk_over_shear_modulus": 1.99, "young_moduli_along_x_y_z_GPa": [94.3, 91.6, 55.7], "linear_compressibilities_along_x_y_z_per_TPa": [6.38, 6.68, 11.6], "longitudinal_sound_speed_km_per_s": 3.92, "transverse_sound_speed_km_per_s": 2.15, "mean_sound_speed_km_per_s": 2.4, "debye_temperature_K": 251, "minimum_lattice_thermal_conductivity_W_per_m_K": 0.56}, "ground_state": {"method": "r²SCAN", "program": "dft", "energy_above_hull_meV_per_atom": 1, "magnetic_order": "none"}, "run_times": {"this_property": ["r²SCAN relaxation in a fixed cell for the elastic constants, 9 runs (9 atoms, 96 k-points): from 9 s to 16 s (both of those: 4 steps) on 16 vCPUs (AMD EPYC), summing to 1.7 min."]}}